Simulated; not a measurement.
{"fragment": "NH3", "formula": "H3N", "covered_by": "Cl*, 6 in the cell, or 5.9 a nm²", "face": "Ru(0001)", "about": "Part of a network of reactions for the thermal atomic layer deposition of Ru on itself. The slab was cut from the crystal at rev-vdW-DF2's lattice (a = 2.711, c = 4.276 Å), and is 6.4 Å thick, with its lowest 50% of atoms held. In rev-vdW-DF2's tests of this slab with Cl, CO and an adatom, a finer k-mesh than the energies' moved an energy of adsorption by up to 0.01 eV (0.5%), a wider cell (where the site was the same) by 0.01 eV (0.6%), and more held layers by 0.07 eV (3.3%), where the percentages are of those energies' mean size.", "method": "Plane-wave PAW DFT in our DFT code. rev-vdW-DF2 made the structures and vibrations, from starts that learned potentials proposed, and r²SCAN+rVV10, optB88-vdW and RPBE are single points on those structures. optB88-vdW is close kin to rev-vdW-DF2, so their agreement shows little. RPBE has no dispersion, so it binds large fragments too weakly, to the slab and to each other. A star marks what is adsorbed. Energies are electronic, with no zero-point energy unless they say so. PET-MAD ran with D3 dispersion. The slab is Ru64, with its lowest 32 atoms held, in a cell of 1.02 nm² by 22.5 Å, with a dipole correction. Its k-mesh is 2×2 shifted for structures and 3×3 shifted for energies, which are extrapolated from a Gaussian smearing of 0.2 eV. Each energy had a search for lower electronic states. rev-vdW-DF2's also tested for a magnet, and the other methods have spin only where it found one. In a bond or a structure the slab's atoms are marked (s) and the layer's (l), and z is from the slab's highest atom under the layer alone. Atoms count as bonded within 1.22 times the sum of their covalent radii plus 0.1 Å, and hollows of different stacking aren't told apart. Wavenumbers are with the slab held still, so by the reduced mass the stretch of a bond to one of its atoms is too low, by up to about half where that atom is much the lighter. The layer is held still too, so the stretch of a heavy atom's bond to one of its light atoms can be several times too low. The layer's copies are spectators, and whatever the equation names is added to them. Every structure has that same count, which stay whole on the slab but are arranged anew, and its energy is taken against the layer alone, as its own search arranged it, which needn't be the lowest way. What is added can squeeze the spectators into the rest of a small cell, which can cost more than on a wide face at this coverage. Only a metal atom that is added, bare or in a complex, may bond to spectators, and not if one of its ligands is their like. Any other bond to one counts as another species, and so as another step. Whether such a layer would form, or last at a process's temperature, isn't tested here.", "the_layer_alone_in_rev-vdW-DF2": {"copies_by_their_bonds": {"Cl to 3 Ru": 4, "Cl to 2 Ru": 2}}, "known_errors": ["Against 9 binding energies of H, O and small molecules on Ru, Rh and Ir, derived from measurements, the mean absolute error was 0.33 eV (29% of the mean size) in rev-vdW-DF2, 0.49 (43%) in r²SCAN+rVV10, 0.33 (29%) in optB88-vdW and 0.29 (25%) in RPBE. In rev-vdW-DF2, all of them were too strong. RPBE's error is mostly that of NH₃ and two alkanes, which it binds too weakly or not at all. In rev-vdW-DF2, 7 differences between them of over 0.2 eV (0.61 on average) were 25% off, and 100% had the right sign. So rev-vdW-DF2 missed our pass mark (0.2 eV and 25%, with differences under 50% off and 85% right in sign). Trends between faces are barely tested. No measured case had a halogen, a precursor or a large ligand, or was on Mo or a compound.", "That check is of clean faces. Among spectators only two values were checked, water's binding among O on Ru and CO's barrier to burning among O on Rh (with 0.44 of a layer, against the measured 0.5), and the mean absolute error was 0.18 eV (20% of the mean size) in rev-vdW-DF2, 0.33 (37%) in r²SCAN+rVV10, 0.18 (21%) in optB88-vdW and 0.27 (30%) in RPBE. These are too few for a pass.", "A lower arrangement may exist. A fragment that is no step's reactant has seldom had such a start.", "Of 161 random states and tops on covered faces, a search twice as long from another seed found one lower by over 0.1 eV for 29 (18%), by 1.12 eV at most, and only a higher one for 25. It found one for 1 of the 2 that had none.", "In 14 random cases with no spin in the narrower cells, VASP's r²SCAN+rVV10 gave the saddles' heights over their two ends within 0.008 eV of this program's on average (1.0% of their mean size), and 0.04 eV at worst."], "search": "The learned potential PET-MAD relaxed 72 starts, and then 32 changes to the lowest. Another learned potential relaxed the lowest again. DFT relaxed 3 of the proposed structures.", "reaction": "NH3(g) → NH3*", "its_energy_eV": {"covered": {"rev-vdW-DF2": -1.43, "r²SCAN+rVV10": -1.56, "optB88-vdW": -1.49, "RPBE": -0.87, "range": "0.69 eV, 52% of their mean size (0.13 eV without RPBE)", "signs": "agree"}, "clean": {"rev-vdW-DF2": -1.19, "r²SCAN+rVV10": -1.3, "optB88-vdW": -1.17, "RPBE": -0.64}}, "rise_from_the_clean_face_eV": {"rev-vdW-DF2": -0.24, "r²SCAN+rVV10": -0.26, "optB88-vdW": -0.32, "RPBE": -0.23, "range": "0.09 eV, 34% of their mean size (0.08 eV without RPBE)", "signs": "agree"}, "in_rev-vdW-DF2": {"bonded": "N to 1 Ru", "bonded_on_the_clean_face": "N to 1 Ru", "bonds_to_the_slab_Å": {"N1–Ru(s)": [2.19]}, "own_bonds_Å": {"N1–H2": 1.03, "N1–H3": 1.03, "N1–H4": 1.03}, "bader_charge_e": 0.17, "bader_charges_e": {"N1": -1.02, "H2": 0.4, "H3": 0.4, "H4": 0.4}, "work_function_eV": {"the_layer_alone": 5.26, "with_it": 4.8}, "wavenumbers_cm-1": "145 146 171 363 650 654 1186 1586 1587 3293 3398 3400", "to_the_nearest_spectators_Å": ["H3–Cl(l) 2.67", "H2–Cl(l) 2.68", "H4–Cl(l) 2.68"], "structure_Å": "N1 0.00 0.00 2.22; H2 0.88 0.40 2.58; H3 -0.10 -0.96 2.58; H4 -0.78 0.56 2.58; Ru(s) 0.00 0.00 0.03; Cl(l) -0.73 -3.50 2.08; Cl(l) 3.41 1.11 2.08; Cl(l) -2.66 2.40 2.08"}, "run_times": ["a search for a fragment's layers with the learned potential PET-MAD (77 atoms): 969 s on 16 vCPUs (AMD EPYC).", "anneals by molecular dynamics, and relaxations with a learned potential, and not DFT (70 atoms): 92 s on one shared H100.", "relaxations with a learned potential, and not DFT, 2 runs (70 to 74 atoms): 1 to 2 s each on one shared H100.", "rev-vdW-DF2 relaxation of a slab in our DFT code, 7 runs (70 to 74 atoms): 33 to 127 s each on 16 vCPUs (AMD EPYC, Intel Xeon).", "rev-vdW-DF2 single point on a slab in our DFT code, with a search for lower electronic states, 3 runs (70 to 74 atoms): 41 to 274 s each on 16 vCPUs (AMD EPYC, Intel Xeon).", "a search for a fragment's poses with the learned potential PET-MAD (68 atoms): 71 s on 16 vCPUs (AMD EPYC).", "a search for a fragment's poses among spectators with the learned potential PET-MAD (74 atoms): 240 s on 16 vCPUs (AMD EPYC).", "r²SCAN+rVV10 single point on a slab in our DFT code, with a search for lower electronic states, 2 runs (70 to 74 atoms): 158 to 159 s each on 16 vCPUs (AMD EPYC, Intel Xeon).", "optB88-vdW single point on a slab in our DFT code, with a search for lower electronic states, 2 runs (70 to 74 atoms): 43 to 100 s each on 16 vCPUs (AMD EPYC, Intel Xeon).", "RPBE single point on a slab in our DFT code, with a search for lower electronic states, 2 runs (70 to 74 atoms): 26 to 45 s each on 16 vCPUs (AMD EPYC).", "rev-vdW-DF2 force constants of an adsorbate by finite differences in our DFT code (74 atoms): 263 s on 16 vCPUs (AMD EPYC)."]}